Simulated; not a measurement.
{"formula": "Ni2Rh5Ir2", "space_group": "P-1", "property": "plasma frequency and Fermi velocity", "method": {"name": "r²SCAN", "program": "The DFT code and BoltzTraP2 26.3.1", "known_error": "In our tests on 28 metals, its plasma frequencies missed the measured ones by 13% in the median and were mostly too high, most of all in the magnets Fe and FeSn, at 1.7 and 2.6 times the measured."}, "notes": ["BoltzTraP2 interpolated the bands from 14618 irreducible k-points. The sums over the Fermi surface are at 300 K, without spin–orbit coupling. The plasma frequency is Drude's, unscreened. All electrons are taken to have one mean free path λ, which isn't calculated. Correlations that make electrons heavier are left out.", "These are the figures of the magnetic order that is given, and can change much with that order.", "The remaining notes are on the crystal's structure and ground state.", "r²SCAN can give a metal moments that are too large, or that the real one lacks, and can choose the wrong order."], "structure": {"cell": {"a": 4.584, "b": 4.595, "c": 5.944, "alpha": 82.37, "beta": 75.49, "gamma": 80.67}, "sites": [["Ni", "2i", 0.3333, 0.6661, 0.6645], ["Rh", "1a", 0, 0, 0], ["Rh", "2i", 0.2233, 0.4457, 0.1123], ["Rh", "2i", 0.4485, 0.8872, 0.2291], ["Ir", "2i", 0.1089, 0.2255, 0.5531]], "relaxed_in": "r²SCAN", "starting_structure": "a calculated one from the Alexandria database"}, "values": {"plasma_frequency_eV": 4.66, "rms_fermi_velocity_1e5_m_per_s": 3.05, "resistivity_times_mean_free_path_1e-16_ohm_m2": 7.7, "lowest_plasma_frequency_eV": 4.49, "highest_plasma_frequency_eV": 4.82, "resistivity_times_mean_free_path_along_best_axis_1e-16_ohm_m2": 7.29, "resistivity_times_mean_free_path_along_worst_axis_1e-16_ohm_m2": 8.32, "spin_polarisation_of_current_percent": -31}, "ground_state": {"method": "r²SCAN", "program": "dft", "energy_above_hull_meV_per_atom": 35, "magnetic_order": "ferromagnetic"}, "notes_on_the_results": {"notes": ["The plasma frequency is 4.82 eV at 15° from [1−1−1], 4.67 at 14° from [110] and 4.49 at 9° from [1−11], with a root mean square of 4.66.", "The resistivity times λ is 7.29 × 10⁻¹⁶ Ω m² at 16° from [1−1−1], 7.57 at 21° from [110] and 8.32 at 13° from [1−11], with a harmonic mean of 7.70.", "The mean plasma frequency is 2.74 eV for the majority spin and 3.77 eV for the minority spin, which add in squares. In these sums the two spins have 0.61 and 0.57 states per eV and atom, with root-mean-square velocities of 2.49 and 3.57 × 10⁵ m/s. With one relaxation time, the current's spin polarisation is 31%, in favour of the minority spin."]}, "run_times": {"this_property": ["r²SCAN single point with band energies, 61 runs (9 atoms, 936 k-points, spin-polarised): from 43 s (bands at 397 k-points) to 79 s (bands at 457 k-points) on 16 vCPUs, summing to 59 min.", "BoltzTraP2, band interpolation and Boltzmann transport, 3 runs (9 atoms): from 9 s (21 bands, 302 irreducible k-points) to 39 s (24 bands, 2,382 irreducible k-points) on 4 vCPUs (AMD EPYC), summing to 61 s.", "BoltzTraP2, band interpolation and Boltzmann transport, 2 runs (9 atoms): 2.1 min (24 bands, 7,086 irreducible k-points) and 11 min (25 bands, 14,618 irreducible k-points) on 32 vCPUs (AMD EPYC).", "Together these used 23 vCPU-hours."]}}